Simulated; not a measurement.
{"formula": "Mg3VO4", "space_group": "Pm-3m", "property": "band gap", "method": {"name": "HSE06, without phonons or spin–orbit coupling", "program": "dft", "known_error": "In our tests on seven magnetic oxides of Ti or V, HSE06's gap was 0.9 to 2.2 eV wider than the measured one."}, "notes": ["Whether the gap is direct is judged in the zone of the magnetic cell, which is twice as large as the crystal's primitive cell and folds its bands.", "Excitations within a partly filled d shell can absorb light far below this gap.", "The remaining notes are on the crystal's structure and ground state.", "r²SCAN+U can choose the wrong magnetic order, or give one to a crystal that really has none."], "caution": "The crystal's structure or ground state is in some doubt; see the notes after the results.", "structure": {"cell": {"a": 4.243}, "sites": [["Mg", "3c", 0, 0.5, 0.5], ["V", "1a", 0, 0, 0], ["O", "1b", 0.5, 0.5, 0.5], ["O", "3d", 0.5, 0, 0]], "relaxed_in": "r²SCAN+U (U = 1 eV on V)", "starting_structure": "a calculated one from the Alexandria database"}, "values": {"band_gap_eV": 2.84, "gap_type": "indirect", "least_direct_gap_eV": 3.36, "sizes_of_the_largest_moments_within_atomic_spheres_μB": {"V": 2.19}}, "ground_state": {"method": "r²SCAN+U", "program": "dft", "energy_above_hull_meV_per_atom": 18, "band_gap_eV": 2.16, "magnetic_order": "antiferromagnetic"}, "notes_on_the_results": {"notes": ["The remaining notes are on the crystal's structure and ground state.", "Another structure of this formula, one from OQMD in space group P2/c, lies 14 meV per atom below the crystal.", "The lowest calculated mixture of competing phases rests on the fitted energy of V, with which that metal's compounds are usually off by 0.1 eV for each of its atoms, and seldom by over 0.3. Alloys and other metal-rich compounds of V are left out in r²SCAN+U, and one of them might lower the mixture."]}, "run_times": {"this_property": ["HSE06 single point with band energies (16 atoms, 4×4×4 k-mesh, bands at 1 k-point, spin-polarised): 31 s on 16 vCPUs (AMD EPYC)."]}}